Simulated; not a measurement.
{"property": "capture of carriers at a defect's level", "host": "monoclinic HfO₂", "formula": "HfO2", "space_group": "P2_1/c", "defect": "Sn on a site of Hf next to a vacancy of Hf", "symbol": "Sn_Hf–v_Hf", "level": "(-2/-3)", "method": "Every value is calculated by DFT, and not measured, in our plane-wave PAW DFT code. Each is under its method's name: the screened hybrid HSE06; DD-r²SCAN, which is r²SCAN with a share of 1/ε∞ = 0.22 of unscreened exact exchange; the middle-range hybrid HISS; or plain r²SCAN, whose gap is too narrow. The cell has 144 sites, on r²SCAN's lattice, with one mean-value k-point and smooth cutoffs centred on 510 eV (HSE06 and HISS) and 540 eV (DD-r²SCAN and r²SCAN). Each charge's start came from a search of many sites, shapes and spins in r²SCAN and HSE06, on an earlier build. HSE06 relaxed those starts. To find two states that a downhill path joins, one charge's structure is then given the other charge and relaxed. Each method relaxed both states at those spins, and followed each along the line through the minima, with closed shells kept unpolarised. Lower electronic states were searched for at both minima's structures, and not at the other points. The points take a looser SCF tolerance than the default, which moved a test's energy by under 0.2 meV. Where the carrier leaves its orbital on the defect, the difference of the two curves is extended as a straight line. Levels have Kumagai and Oba's correction (Phys. Rev. B 89, 195205), and count from that method's own band edges. The ions beyond the cell are added, as a second vibration that a point charge displaces, to the relaxation energies, Huang–Rhys factors, light, barriers and cross-sections. Cross-sections follow Alkauskas, Yan and Van de Walle (Phys. Rev. B 90, 075202), on each method's anharmonic curves. All take HSE06's electron–phonon coupling with the bands within 26 meV of the edge, uncorrected for the cell's charge, and a point charge's Sommerfeld factor at HSE06's harmonic mean mass. That analysis is by our own code. There is no spin–orbit coupling, dispersion term, vibrational entropy or narrowing of the gap by vibrations.", "lab_check": {"result": "This kind missed most of the marks that were set before it was compared with measurements. Only its levels passed. The figures are HSE06's, mostly for Si, Ge and GaN, and no gate oxide or silicon nitride was checked.", "levels": "Passed in HSE06 and DD-r²SCAN, and missed in the other two. 55 of 57 were found, and missed by 0.13 eV on average (10% of the gap), and by up to 0.67. DD-r²SCAN's missed by 0.13, HISS's by 0.18 and r²SCAN's by 0.28. Differences within a host missed by 0.14 eV, which is 90% of their mean size, though those over 0.2 eV had the right sign in 93% of pairs. The only three in oxides (Ga₂O₃ and ZnO) were all about 0.4 eV too shallow (34 to 71% of their depth). HSE06's gaps of GaN and AlN are 8% too narrow, and the other hybrids' 5 to 16% too wide. Oxides' gaps may be further off.", "relaxation_energies": "Missed. 20 were too large by 0.17 eV on average (53% of the measured mean), as an offset and not a factor, and the other hybrids' were larger still. In GaN about 0.07 eV of that comes from how the measured ones are defined. Changes within a host were good to 28%, and those over 0.1 eV had the right sign in 96% of pairs. Ten phonon energies were 37% too low, largely as they leave out the ions beyond the cell.", "light": "Missed. All 16 energies were too low, by 0.45 eV on average (17%; DD-r²SCAN's missed by 12% and HISS's by 11%) and by up to 1.3 in ZnO, though changes over 0.2 eV within a host all had the right sign. Ten widths in GaN were within 11% on average, but their order was unreliable.", "cross_sections": "Missed badly. 30 of 44 got a value. The 16 that release under three times their relaxation energy were off by a median factor of 10, and by up to 10⁵. The other 14 were off by a median factor of about 6,000, and by up to 10¹⁰ or more, nearly all too low, as were all 7 at attractive centres.", "barriers": "Missed. The cross-sections' own had a value for only 11, which missed by 0.02 eV on average, or as much as their size. Of the 16 classical barriers on the curves, 8 were under 0.1 eV, and the rest were 0.12 to 2.3 eV. So a high barrier or a small cross-section here doesn't show that the real capture is slow."}, "known_error": "A random sample, of 69 levels of 25 defects, was repeated in HSE06 in a cell about twice as large, at one k-point. In gaps over 2 eV the levels moved by 0.3% of the gap on average, the relaxation energies by 1.5% of their mean and the barriers by 5% of theirs. In narrower gaps those were 1.3%, 7% and 27%, the last mostly in a few cases. Cross-sections typically moved under twofold, but at worst by over 10⁵ (in Ge). By the later, fuller set of those repeats, about one in nine distances between the minima, and one in seven Huang–Rhys factors, moved by 10% or more. Searching 26 crossings in all coordinates changed their barriers by about 20% of their mean, and lowered 5 by over 0.1 eV. In a small cell, VASP's HSE06 repeated 172 sums of the two relaxation energies to 0.3% of their mean in the wider gaps, and to 0.5% in the narrower. In one more it ended in another electronic state, and was 55% higher. A barrier that rests on an extended curve is rough. Searching 61 defects again, with three times the random moves, found a lower state at 7 of their 183 stable charges (4%).", "definitions": "Q is the mass-weighted distance along the straight line from the higher charge's minimum (x = 0) to the lower's (x = 1). A charge's relaxation energy is its energy at the other's structure above its own minimum. Its phonon energy is from the cell's curvature along Q about that minimum, and its Huang–Rhys factor counts the phonons in its relaxation. A barrier on the curves is the least classical energy at which the two states meet, with the carrier at its band's edge. Tunnelling or a crossing off the line can make a real activation energy far lower, and a repulsive centre's field adds to it. Marcus's is (released − λ)²/4λ, for the mean relaxation energy λ, where the two are within twofold. A capture is inverted if it releases more than the final charge's relaxation energy. Light's energies are vertical ones, between the level and that band's edge. They're given where they lie in the gap and both charges keep the carrier on the defect, and don't show that it glows. A width is at half height, for a Gaussian. It takes one vibration along the line for all those in the cell, and so is narrower than they would give wherever soft and stiff ones both take part. A cross-section is for direct capture by many phonons alone, into one final structure, and is the coefficient over √(3kT/m), with the density-of-states mass. It leaves out capture through excited or hydrogen-like states, other vibrations, Auger capture and light, so a real one can be far larger. The carrier is taken to be in its band, though many oxides trap holes by themselves. A host's atom between the sites, with an empty site beside it, has sometimes just swung aside by about 1 Å, with its bonds whole. A small v is a vacancy.", "notes_with_values_in_HSE06_unless_they_name_another_method": ["In this host HSE06 traps a hole with no defect, about 0.11 eV from its band's edge. So a defect binds one only by as much as its level is deeper than that.", "Some of these results are doubtful; see the notes after them."], "band_gap_eV": {"HSE06": 5.72, "DD-r²SCAN": 6.58, "HISS": 6.58, "r²SCAN": 4.59}, "level_above_valence_band_eV": {"HSE06": 2.11, "DD-r²SCAN": 2.37, "HISS": 2.71, "r²SCAN": 1.08}, "distance_between_the_minima_u½Å": {"HSE06": 4.57, "DD-r²SCAN": 4.67, "HISS": 4.79, "r²SCAN": 4.57}, "longest_move_of_an_atom_Å": {"HSE06": 0.71, "DD-r²SCAN": 0.74, "HISS": 0.78, "r²SCAN": 0.69}, "part_of_each_relaxation_energy_from_ions_beyond_the_cell_eV": 0.28, "states": [{"charge": -2, "net_spin_μB": 0, "structure_in_HSE06": "One O lies between the sites, with 1 O at 1.45 Å, 1 Sn at 2.03 Å and 2 Hf at 2.10 to 2.76 Å. One Sn lies 0.40 Å from a 7-fold site of Hf, with 6 O at 1.97 to 2.16 Å. A 7-fold site of Hf is empty, 3.17 Å from the O and 4.16 Å from the Sn. A 3-fold site of O is empty, 1.17 Å from the O and 2.37 Å from the Sn. The two empty sites are 2.05 Å apart. Those two atoms are 2.03 Å apart.", "relaxation_is_a_rough_one_from_an_extended_curve_in": "r²SCAN", "relaxation_energy_eV": {"HSE06": 2.47, "DD-r²SCAN": 2.65, "HISS": 3.3, "r²SCAN": 1.39}, "phonon_energy_meV": {"HSE06": 56, "DD-r²SCAN": 57, "HISS": 61, "r²SCAN": 51}, "Huang_Rhys_factor": {"HSE06": 42.0, "DD-r²SCAN": 45.0, "HISS": 53.0, "r²SCAN": 25.0}}, {"charge": -3, "net_spin_μB": 1, "structure_in_HSE06": "One Sn lies on a 7-fold site of Hf, with 6 O at 2.00 to 2.14 Å. A 7-fold site of Hf is empty, 4.05 Å from the Sn.", "relaxation_is_a_rough_one_from_an_extended_curve_in": "HSE06 and HISS", "relaxation_energy_eV": {"HSE06": 4.37, "DD-r²SCAN": 4.45, "HISS": 4.85, "r²SCAN": 3.93}, "phonon_energy_meV": {"HSE06": 30, "DD-r²SCAN": 30, "HISS": 30, "r²SCAN": 29}, "Huang_Rhys_factor": {"HSE06": 140.0, "DD-r²SCAN": 140.0, "HISS": 160.0, "r²SCAN": 130.0}}], "electron_capture": {"reaction": "Sn_Hf–v_Hf(-2) + e⁻ → Sn_Hf–v_Hf(-3)", "centre": "repulsive", "energy_released_eV": {"HSE06": 3.61, "DD-r²SCAN": 4.21, "HISS": 3.87, "r²SCAN": 3.51}, "barrier_rests_on_an_extended_curve_in": "HSE06, DD-r²SCAN, HISS and r²SCAN", "barrier_on_the_curves_eV": {"HSE06": 0.04, "DD-r²SCAN": 0.01, "HISS": 0.06, "r²SCAN": 0.01}, "Marcus's_barrier_eV": {"HSE06": 0.0, "DD-r²SCAN": 0.03, "HISS": 0.0}, "no_cross_section": "No usable electron–phonon coupling was obtained."}, "hole_capture": {"reaction": "Sn_Hf–v_Hf(-3) + h⁺ → Sn_Hf–v_Hf(-2)", "centre": "attractive", "energy_released_eV": {"HSE06": 2.11, "DD-r²SCAN": 2.37, "HISS": 2.71, "r²SCAN": 1.08}, "barrier_rests_on_an_extended_curve_in": "r²SCAN", "barrier_on_the_curves_eV": {"HSE06": 0.05, "DD-r²SCAN": 0.03, "HISS": 0.07, "r²SCAN": 0.06}, "Marcus's_barrier_eV": {"HSE06": 0.13, "DD-r²SCAN": 0.1, "HISS": 0.11}, "no_cross_section": "No usable electron–phonon coupling was obtained."}, "agreement_between_methods": {"the_level_lies": {"in the gap's lower half": "HSE06, DD-r²SCAN, HISS and r²SCAN"}, "the_lower_barrier_on_the_curves_is": {"neither, within 0.05 eV or both too high": "HSE06, DD-r²SCAN, HISS and r²SCAN"}, "the_electron's_capture_is": {"not inverted": "HSE06, DD-r²SCAN, HISS and r²SCAN"}, "the_hole's_capture_is": {"not inverted": "HSE06, DD-r²SCAN, HISS and r²SCAN"}, "range_of_λ_among_the_hybrids_as_percent_of_its_mean": 18}, "atoms_in_HSE06": {"orbital_that_takes_the_carrier": "By Löwdin's projections at x = 0.5 and one k-point, which can make like atoms differ, it has 46% on O1 (mostly p) and 42% on O2 (mostly p), and 2% on the half of the atoms that is furthest from the defect.", "bonds_and_near_distances_that_change_most_Å_from_-2_to_-3": ["O1–O2 1.450 → 2.165", "O1–O13 5.355 → 4.657", "O10–O1 4.164 → 3.519", "O1–O12 5.302 → 4.713", "O1–Hf2 2.757 → 3.052", "Hf3–O2 2.240 → 2.120", "Hf1–O2 2.346 → 2.235", "Hf1–O14 2.051 → 2.129", "O4–Sn1 2.006 → 2.079"], "columns": "atom | place at x = 0, in Å from the defect's middle | move to x = 1, in Å | moments at x = 0 and 1, in μB | Bader charges likewise", "nearest_atoms": ["Sn1 | -1.05 -1.56 0.75 | 0.01 0.12 -0.11 | 0.00 0.01 | 2.61 2.61", "O1 | -0.95 -0.01 -0.56 | 0.59 0.24 0.32 | 0.00 0.66 | -0.72 -0.88", "O2 | -2.23 -0.06 -1.25 | -0.02 -0.05 -0.01 | 0.00 0.29 | -0.75 -1.24", "O3 | 0.76 -2.32 0.76 | -0.02 -0.03 0.02 | 0.00 0.00 | -1.35 -1.36", "O4 | -2.15 -2.92 1.73 | 0.03 0.05 -0.04 | 0.00 0.00 | -1.39 -1.40", "O5 | -0.26 -0.61 2.36 | -0.04 -0.06 0.07 | 0.00 0.00 | -1.35 -1.36", "O6 | -1.75 -2.64 -0.87 | 0.04 -0.02 -0.02 | 0.00 0.00 | -1.39 -1.39", "Hf1 | -0.45 1.05 -2.30 | -0.07 -0.09 0.11 | 0.00 0.00 | 2.73 2.75", "O7 | 0.65 2.88 0.79 | 0.03 0.05 -0.01 | 0.00 0.00 | -1.27 -1.27", "O8 | -2.61 -0.24 1.44 | 0.01 0.02 0.00 | 0.00 0.00 | -1.40 -1.40", "O9 | 1.17 1.97 -2.03 | -0.05 -0.01 -0.03 | 0.00 0.01 | -1.28 -1.29", "O10 | 2.60 -0.26 1.60 | 0.00 0.00 0.00 | 0.00 0.00 | -1.34 -1.34", "O11 | 3.07 -0.36 -1.21 | 0.01 -0.01 -0.01 | 0.00 0.00 | -1.34 -1.34", "O12 | 3.64 2.58 -1.10 | -0.01 -0.02 0.00 | 0.00 0.00 | -1.36 -1.36", "O13 | 3.15 2.49 1.81 | 0.00 0.00 0.00 | 0.00 0.00 | -1.36 -1.36", "Hf2 | -3.25 1.37 0.08 | 0.04 -0.05 -0.05 | 0.00 0.00 | 2.76 2.77", "Hf3 | -2.81 -1.74 -2.61 | 0.01 0.06 0.03 | 0.00 0.01 | 2.76 2.76", "O14 | -1.26 2.40 -3.61 | -0.01 -0.02 0.03 | 0.00 0.00 | -1.41 -1.42"]}, "curves_in_HSE06": {"columns": "x | Q in u½Å | the cell's energy in eV above its own minimum, of Sn_Hf–v_Hf(-2) | of Sn_Hf–v_Hf(-3). Brackets mark a point that the curve leaves out, as one charge's electrons are changing their state there or before it, and a dash one that wasn't obtained.", "points": ["-0.45 | -2.05 | 2.654 | –", "-0.35 | -1.61 | 1.446 | –", "-0.25 | -1.14 | 0.636 | –", "-0.16 | -0.72 | 0.225 | (4.333)", "0.00 | 0.00 | 0.000 | (3.952)", "0.17 | 0.76 | 0.174 | 2.607", "0.33 | 1.52 | 0.577 | 1.474", "0.50 | 2.28 | 1.073 | 0.732", "0.67 | 3.05 | 1.548 | 0.290", "0.83 | 3.81 | 1.920 | 0.066", "1.00 | 4.57 | 2.185 | 0.000", "1.24 | 5.66 | (2.464) | 0.114", "1.55 | 7.10 | (2.853) | 0.559", "1.93 | 8.82 | – | 1.380", "2.28 | 10.41 | – | 2.700"]}, "host_crystal": {"primitive_cell_Å": ["5.1136 0.0000 -0.0068", "0.0000 5.1816 0.0000", "-0.8647 0.0000 5.2237"], "supercell_matrix": [[-1, 2, -1], [1, 2, 1], [2, -1, -1]], "nearest_image_Å": 12.4, "means_over_directions_in_r²SCAN": {"optical_permittivity": 4.55, "static_permittivity": 17.6, "mean_longitudinal_optical_phonon_meV": 83}, "masses_of_one_band_and_valley_in_HSE06": {"electron": {"density_of_states": 1.6, "harmonic_mean": 1.3}, "hole": {"density_of_states": 3.1, "harmonic_mean": 2.7}}}, "notes_on_the_results": {"notes_with_values_in_HSE06_unless_they_name_another_method": ["This Sn_Hf–v_Hf(-2) lies 0.25 eV above the lowest that was found at that charge, and so is metastable. The level between the two charges' lowest states is at 2.36 eV from the valence band's edge.", "At the other charge's structure Sn_Hf–v_Hf(-2) has a lower electronic state than the one whose values are given: by 0.83 eV in HSE06 (net spin 0 μB), 1.07 eV in DD-r²SCAN (net spin 0 μB) and 1.29 eV in HISS (net spin 2 μB).", "Sn_Hf–v_Hf(-3) is never the lowest charge (a negative U), by at least 0.18 eV: -2 and -4 are equal at 2.18 eV from the valence band's edge.", "In HSE06, DD-r²SCAN, HISS and r²SCAN an atom moves by over 0.6 Å, so one straight vibration describes the change only roughly.", "In DD-r²SCAN and r²SCAN the carrier changes its orbital on the defect between the minima. The curves keep to one orbital, so barriers beyond that change are less sure."]}, "run_times": ["HSE06 relaxation and search for lower electronic states in our DFT code, 4 runs (143 atoms): 31 to 39 s each on one H100.", "HSE06 in our DFT code: both charges' relaxations, the points of both curves, and the searches for lower electronic states (143 atoms): 265 s on one H100.", "HSE06 relaxation of the perfect supercell, and band edges in the primitive cell, in our DFT code (144 atoms): 19 s on one H200.", "HSE06 electron–phonon couplings with the band edges in our DFT code (143 atoms): 68 s on one H100.", "DD-r²SCAN in our DFT code: both charges' relaxations, the points of both curves, and the searches for lower electronic states (143 atoms): 372 s on one H100.", "DD-r²SCAN relaxation of the perfect supercell, and band edges in the primitive cell, in our DFT code (144 atoms): 17 s on one H200.", "HISS in our DFT code: both charges' relaxations, the points of both curves, and the searches for lower electronic states (143 atoms): 448 s on one H100.", "HISS relaxation of the perfect supercell, and band edges in the primitive cell, in our DFT code (144 atoms): 49 s on one H200.", "r²SCAN in our DFT code: both charges' relaxations, the points of both curves, and the searches for lower electronic states (143 atoms): 1,647 s on 32 vCPUs (AMD EPYC 9755).", "r²SCAN relaxation of the perfect supercell, and band edges in the primitive cell, in our DFT code (144 atoms): 20 s on 32 vCPUs (AMD EPYC)."]}